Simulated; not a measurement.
{"formula": "K3Mn2I8", "space_group": "R-3m", "property": "orbital make-up of the electronic states", "method": {"name": "r²SCAN+U+rVV10 (U = 1.7 eV on Mn), with Löwdin's projections of the states", "program": "our DFT code", "known_error": "In our tests on eleven compounds of Cr to Ni, VASP's U, which acts on other orbitals than our DFT code's, gave the d states 1 to 9 points more of the valence edge, in one made the lowest empty state another band's, and moved the d states' centre up by up to 0.4 eV and the anion's p down by up to 0.6 in the five where those were compared, while another choice of orbitals often changes a share by 10 to 60% of itself."}, "notes": ["Our DFT code projects the states on free atoms' orbitals, made orthogonal by Löwdin's method, and our own script averages over energy, so counts and shares are approximate.", "A shell's centre is the mean energy of the middle 80% of its filled states, over all its element's atoms, and its marks are the means around their 10% and 90% points. Its count includes its share of the bonds, so a formally empty shell has one too.", "Energies are from the Fermi level, and states are counted down to −12 eV, or −17 for K 3p and I 5p. A shell may have gaps between its marks, so its centre is a mean and needn't be a level. Weight in a distant band can pull a mark far out, and the centre too.", "The U lowers the filled states of the shell that it acts on and raises the empty ones, so these figures depend on its size.", "Densities of states are of both spins, and are converged to about 5%, except beside narrow peaks and in dips. Those at the Fermi level are averaged over about 0.1 eV, so beside a steep edge they take in its tail.", "The empty d shell of K isn't projected on, though those of Ca, Sr and Ba are. So the other atoms' figures take in part of that weight, and can read up to about a fifth higher than they would beside one of those three.", "The rest of the states lies in shells that aren't named, such as most elements' outer s, or in no orbital, as between the atoms. Most metals' empty p shells aren't projected on, so their neighbours' counts and shares take in part of that weight.", "These states are calculated without spin–orbit coupling, which would split I 5p.", "The remaining notes are on the crystal's structure and ground state.", "r²SCAN+U+rVV10 can choose the wrong magnetic order, or give one to a crystal that really has none."], "caution": "The crystal's structure or ground state is in some doubt; see the notes after the results.", "values": {"filled_shells": {"K 3p": {"electrons_per_atom": 6.0, "centre_eV": -13.45, "lower_mark_eV": -13.5, "upper_mark_eV": -13.4}, "Mn 3d": {"electrons_per_atom": 5.3, "centre_eV": -3.71, "lower_mark_eV": -4.1, "upper_mark_eV": -1.4}, "I 5p": {"electrons_per_atom": 5.6, "centre_eV": -1.49, "lower_mark_eV": -3.1, "upper_mark_eV": -0.5}}, "states_at_the_fermi_level_per_eV_per_atom": 0.53, "mean_states_per_eV_per_atom_in_ranges_from_the_fermi_level": {"−1.5 to 0 eV": 1.27, "−0.3 to 0 eV": 0.36, "0 to 0.3 eV": 0.26, "0 to 1.5 eV": 0.052}, "shares_at_the_fermi_level_percent": {"I 5p": 90, "Mn 3d": 9, "the rest": 2}, "states_at_the_fermi_level_per_eV_per_atom_of_its_element": {"Mn 3d": 0.3, "I 5p": 0.77}}, "structure": {"cell": {"a": 8.014, "c": 29.829}, "sites": [["K", "3a", 0, 0, 0], ["K", "6c", 0, 0, 0.2006], ["Mn", "6c", 0, 0, 0.401], ["I", "6c", 0, 0, 0.3124], ["I", "18h", 0.1576, 0.8424, 0.1034]], "relaxed_in": "r²SCAN+U+rVV10 (U = 1.7 eV on Mn)", "starting_structure": "a calculated one from the Alexandria database"}, "ground_state": {"method": "r²SCAN+U+rVV10", "program": "our DFT code", "energy_above_hull_meV_per_atom": 111, "magnetic_order": "ferromagnetic", "kind_of_order_is_decided_in_this_method": false}, "notes_on_the_results": {"notes": ["Within 1.5 eV of the Fermi level the density of states, per eV and atom and averaged over about 0.1 eV, is highest (2.47) at −0.65 eV. It stays above half of that from −0.97 to −0.43 eV. Within 1.5 eV of the Fermi level it is lowest (0.000) at the upper end of that range.", "The remaining notes are on the crystal's structure and ground state.", "The magnetic order is undecided, since the lowest states are too close to rank with confidence.", "The Mn ions lie on a symmetry axis and, by a rough count from the net moment, may have their d level partly filled. Uniform strains that split it led to no clearly lower state, but no run started from a Jahn–Teller distortion that alternates from ion to ion. So r²SCAN+U+rVV10 could have missed a gap that needs such a distortion, or an order of the orbitals or charges.", "The electrons with a U may settle in several states, and this is the lowest that a search found in this cell.", "The crystal comes out as a metal with its U, which suits insulators: a U favours moments, and an order of charges or orbitals that would open a gap can be missed.", "Spin–orbit coupling takes the ground state's density of states at the Fermi level from 0.53 to 0.42 per eV per atom."]}, "run_times": {"this_property": ["Our DFT code, r²SCAN+U+rVV10 single point with density of states (13 atoms, 6×6×6 k-mesh, 10×10×10 k-mesh for the density of states, spin-polarised): 3.8 min on 16 vCPUs (Intel Xeon)."]}}